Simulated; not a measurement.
{"material": "amorphous Si₀.₉B₀.₁O₁.₁₉N₀.₅₁ on 4H-SiC", "family": "amorphous insulators on GaN and silicon carbide", "design": {"channel": "4H-SiC", "host": "Si", "guest": "B", "share": 0.1, "nitrogen": 0.3}, "what": "one cell of amorphous Si₀.₉B₀.₁O₁.₁₉N₀.₅₁", "formula": "B5N23O53Si40", "method": "Quenched from the melt with the learned potential PET-MAD, which also gave the vibrations, and relaxed with its cell in r²SCAN (our DFT code). The gap with vibrations is from one snapshot, so its difference from the gap at rest is noisy. A gap is at Γ. It passes over one filled level for every 20 anions, and up to as many empty ones that are spread over fewer than ten atoms. The optical permittivity is from r²SCAN in VASP.", "check_against_measurements": {"summary": "Barriers for holes were compared with 18 photoemission values from three groups, mostly of simple oxides on GaN. A change of insulator within one group's values was 0.63 eV off, against 1.03 eV for predicting no change, but among the metal oxides alone it was hardly better than predicting no change. Barriers for electrons failed the same check (1.6 eV off, no better than no change), and oxynitrides, the interface's own dipole and the other properties are unchecked.", "properties": {"barrier for holes": {"bar": "missed, with an error in a change of 0.63 eV, where 0.5 was allowed and predicting no change gives 1.03", "least_change_taken_as_resolved": "0.65 eV"}}, "failed": {"barrier for electrons": "an error in a change of 1.63 eV, against a bar of 0.50 and 1.60 for predicting no change"}}, "known_limit": "Against 12 measured cases on GaN and SiC, ten of this method's conduction edges were within about 0.8 eV, as often high as low. MgO's was about 3 eV too low, and that of an oxide of Al and Ti 1.5 eV too high. So a change in the barrier for electrons between insulators was no better than predicting none.", "caveats": ["By our own rule, a cell is partly crystallised if its cations' strongest Bragg peak is over half a perfect crystal's. Glassy ones have 0.15 to 0.4 of it, and some lie between.", "The hybrid's gaps of these glasses can miss those of real films by about 2 eV either way. Silica's is 9.9 eV against a measured 8.9 (Afanas'ev and Stesmans, 2000), and MgO's barriers on GaN are 2.3 eV for holes and 0.1 for electrons, against a measured 1.2 and 2.8 (Supardan and colleagues, 2019)."], "quench_ps": 13.8, "partly_crystallised": false, "density_g_cm3": 2.363, "optical_permittivity_zz": 2.536, "gap_ev": {"r2scan": 5.382, "hse06": 5.757, "dielectric_dependent_pbe0": 7.855, "dielectric_dependent_pbe0_with_vibrations": 7.463}, "cations": {"B": {"anions_around": 2.8, "median_bond_angstrom": 1.377}, "Si": {"anions_around": 3.95, "median_bond_angstrom": 1.639}}, "largest_force_left_ev_angstrom": 0.028, "structure_from_learned_potential": {"lattice_angstrom": [[11.829, 0.0, 0.0], [0.0, 11.829, 0.0], [0.0, 0.0, 11.829]], "sites_fractional": [["O", 0.4319, 0.8812, 0.1468], ["O", 0.9972, 0.6289, 0.3219], ["O", 0.3659, 0.4463, 0.3646], ["O", 0.5483, 0.4282, 0.0551], ["Si", 0.6233, 0.273, 0.3233], ["O", 0.1791, 0.1446, 0.0494], ["Si", 0.1006, 0.5531, 0.3698], ["O", 0.9363, 0.3895, 0.966], ["B", 0.5484, 0.5275, 0.115], ["N", 0.2166, 0.6139, 0.3241], ["O", 0.6355, 0.5432, 0.4466], ["O", 0.7821, 0.5193, 0.0522], ["Si", 0.5986, 0.0936, 0.9377], ["N", 0.8749, 0.6074, 0.8588], ["Si", 0.5359, 0.8792, 0.2445], ["O", 0.1665, 0.0752, 0.8446], ["Si", 0.5986, 0.277, 0.7901], ["B", 0.4955, 0.7347, 0.6884], ["Si", 0.3093, 0.8949, 0.6431], ["Si", 0.7173, 0.6106, 0.5339], ["Si", 0.862, 0.546, 0.7226], ["O", 0.9042, 0.3929, 0.1865], ["Si", 0.8133, 0.1658, 0.6889], ["Si", 0.0317, 0.3603, 0.2192], ["O", 0.2838, 0.6753, 0.1172], ["Si", 0.2153, 0.9301, 0.3852], ["Si", 0.659, 0.0678, 0.4899], ["O", 0.7223, 0.9558, 0.4419], ["B", 0.9863, 0.8494, 0.4064], ["O", 0.8749, 0.4097, 0.7128], ["O", 0.4988, 0.8703, 0.3763], ["Si", 0.8437, 0.3993, 0.0648], ["O", 0.6193, 0.7809, 0.1994], ["N", 0.2095, 0.8761, 0.7496], ["O", 0.529, 0.3192, 0.4068], ["O", 0.1119, 0.547, 0.5053], ["Si", 0.854, 0.0905, 0.9121], ["Si", 0.6059, 0.5426, 0.7527], ["N", 0.0818, 0.8962, 0.4168], ["N", 0.4285, 0.8102, 0.6177], ["O", 0.3348, 0.5645, 0.9252], ["O", 0.6907, 0.7456, 0.5175], ["Si", 0.7644, 0.6075, 0.9499], ["Si", 0.0172, 0.6185, 0.8384], ["N", 0.5718, 0.8548, 0.975], ["O", 0.8482, 0.5918, 0.4909], ["O", 0.0719, 0.4258, 0.3303], ["N", 0.5372, 0.0169, 0.5576], ["O", 0.283, 0.2424, 0.2178], ["N", 0.0004, 0.5926, 0.6957], ["N", 0.4865, 0.6099, 0.6966], ["Si", 0.4053, 0.3502, 0.4597], ["Si", 0.3776, 0.6601, 0.0182], ["N", 0.8532, 0.0542, 0.7726], ["O", 0.7413, 0.1237, 0.5833], ["O", 0.2244, 0.0585, 0.3351], ["N", 0.5859, 0.2336, 0.1836], ["O", 0.7143, 0.3776, 0.3142], ["N", 0.2402, 0.5394, 0.7033], ["O", 0.7783, 0.6022, 0.2884], ["Si", 0.4537, 0.9022, 0.502], ["Si", 0.0733, 0.3902, 0.9676], ["Si", 0.6783, 0.511, 0.3183], ["N", 0.306, 0.9258, 0.4997], ["Si", 0.8749, 0.6545, 0.3701], ["O", 0.8397, 0.8815, 0.6163], ["B", 0.9584, 0.3413, 0.67], ["O", 0.5804, 0.4086, 0.7654], ["O", 0.3706, 0.7785, 0.9532], ["N", 0.4004, 0.4001, 0.589], ["O", 0.2532, 0.8425, 0.282], ["N", 0.5798, 0.0133, 0.8155], ["N", 0.8805, 0.7976, 0.4035], ["O", 0.7369, 0.7194, 0.0218], ["O", 0.5159, 0.0637, 0.0471], ["O", 0.116, 0.2855, 0.8897], ["Si", 0.6272, 0.8754, 0.8416], ["Si", 0.6102, 0.7466, 0.0661], ["Si", 0.5331, 0.1, 0.1824], ["Si", 0.2723, 0.9925, 0.824], ["O", 0.9282, 0.2315, 0.6511], ["N", 0.1221, 0.3709, 0.1016], ["O", 0.5822, 0.5293, 0.2248], ["Si", 0.2854, 0.7145, 0.2488], ["Si", 0.609, 0.3043, 0.0559], ["N", 0.3623, 0.0159, 0.7142], ["Si", 0.1681, 0.2367, 0.1474], ["O", 0.4289, 0.0953, 0.2707], ["O", 0.7464, 0.3079, 0.0486], ["Si", 0.3167, 0.1579, 0.3206], ["O", 0.6523, 0.5789, 0.8768], ["N", 0.9682, 0.1255, 0.9719], ["O", 0.521, 0.1977, 0.7085], ["Si", 0.1008, 0.1532, 0.9355], ["Si", 0.3443, 0.5783, 0.3842], ["O", 0.7335, 0.0745, 0.9737], ["Si", 0.7806, 0.8481, 0.4977], ["O", 0.3451, 0.981, 0.9416], ["N", 0.5129, 0.6336, 0.0609], ["Si", 0.8653, 0.9129, 0.7459], ["O", 0.6623, 0.1564, 0.385], ["O", 0.0647, 0.3799, 0.6449], ["O", 0.7319, 0.2423, 0.7692], ["O", 0.0604, 0.2261, 0.2362], ["Si", 0.2313, 0.5492, 0.8424], ["O", 0.4083, 0.6733, 0.3038], ["O", 0.58, 0.7823, 0.7535], ["O", 0.7662, 0.8604, 0.8282], ["Si", 0.4986, 0.0618, 0.6965], ["N", 0.5734, 0.2367, 0.9291], ["Si", 0.4308, 0.8933, 0.0064], ["B", 0.1018, 0.827, 0.7849], ["O", 0.9948, 0.8711, 0.7705], ["O", 0.6081, 0.9949, 0.2276], ["O", 0.3348, 0.2318, 0.4333], ["Si", 0.3774, 0.5314, 0.6231], ["O", 0.3513, 0.614, 0.5151], ["N", 0.7259, 0.5701, 0.6702], ["N", 0.1058, 0.5181, 0.9014], ["O", 0.105, 0.7268, 0.8489], ["Si", 0.1057, 0.5122, 0.635]]}, "structure_after_r2scan": {"lattice_angstrom": [[11.83, -0.155, -0.047], [-0.155, 11.957, -0.027], [-0.047, -0.027, 11.664]], "sites_fractional": [["O", 0.4323, 0.875, 0.1448], ["O", 0.998, 0.6333, 0.3212], ["O", 0.3632, 0.4404, 0.3641], ["O", 0.5449, 0.4274, 0.0526], ["Si", 0.6205, 0.274, 0.324], ["O", 0.1806, 0.1509, 0.0519], ["Si", 0.0977, 0.5554, 0.3693], ["O", 0.9365, 0.3905, 0.9661], ["B", 0.5481, 0.5259, 0.1141], ["N", 0.2171, 0.6056, 0.3179], ["O", 0.6365, 0.5424, 0.4486], ["O", 0.7892, 0.5227, 0.0585], ["Si", 0.5993, 0.0952, 0.9364], ["N", 0.8772, 0.608, 0.8627], ["Si", 0.5367, 0.8789, 0.2433], ["O", 0.1719, 0.0796, 0.8466], ["Si", 0.599, 0.2769, 0.7862], ["B", 0.4957, 0.7331, 0.6895], ["Si", 0.3078, 0.8915, 0.6447], ["Si", 0.7186, 0.6146, 0.5347], ["Si", 0.8637, 0.5495, 0.7236], ["O", 0.902, 0.3852, 0.1883], ["Si", 0.8127, 0.1681, 0.6872], ["Si", 0.0292, 0.358, 0.2243], ["O", 0.2861, 0.6732, 0.1123], ["Si", 0.2159, 0.9248, 0.3829], ["Si", 0.6574, 0.0656, 0.4867], ["O", 0.7199, 0.9563, 0.4363], ["B", 0.9845, 0.8506, 0.4025], ["O", 0.872, 0.4151, 0.7069], ["O", 0.498, 0.8665, 0.3756], ["Si", 0.8433, 0.4012, 0.065], ["O", 0.6222, 0.7843, 0.2013], ["N", 0.2046, 0.8779, 0.7496], ["O", 0.5282, 0.3209, 0.4082], ["O", 0.1121, 0.5573, 0.5062], ["Si", 0.8545, 0.0955, 0.9125], ["Si", 0.6077, 0.5417, 0.7533], ["N", 0.0825, 0.8935, 0.4176], ["N", 0.4256, 0.8063, 0.6203], ["O", 0.3403, 0.5526, 0.9275], ["O", 0.6902, 0.7467, 0.515], ["Si", 0.7672, 0.6079, 0.9543], ["Si", 0.0199, 0.6224, 0.8441], ["N", 0.5739, 0.8539, 0.975], ["O", 0.8501, 0.5996, 0.493], ["O", 0.0628, 0.4278, 0.3373], ["N", 0.5372, 0.0122, 0.5566], ["O", 0.2836, 0.243, 0.2238], ["N", 0.0037, 0.596, 0.6998], ["N", 0.4883, 0.6087, 0.6977], ["Si", 0.404, 0.3473, 0.4615], ["Si", 0.3817, 0.6549, 0.0157], ["N", 0.8525, 0.0588, 0.7712], ["O", 0.7419, 0.1232, 0.5797], ["O", 0.2257, 0.0519, 0.332], ["N", 0.5839, 0.2344, 0.1823], ["O", 0.7136, 0.3782, 0.3166], ["N", 0.241, 0.5383, 0.704], ["O", 0.779, 0.6, 0.2879], ["Si", 0.4524, 0.897, 0.5022], ["Si", 0.0734, 0.3921, 0.9707], ["Si", 0.678, 0.5093, 0.3196], ["N", 0.3065, 0.9198, 0.4987], ["Si", 0.8757, 0.6578, 0.3687], ["O", 0.8387, 0.8872, 0.6122], ["B", 0.9551, 0.3475, 0.6662], ["O", 0.5838, 0.4073, 0.7615], ["O", 0.3757, 0.7692, 0.9443], ["N", 0.3986, 0.3988, 0.5917], ["O", 0.2525, 0.8348, 0.2814], ["N", 0.5809, 0.0125, 0.8142], ["N", 0.8771, 0.8004, 0.3973], ["O", 0.7396, 0.72, 0.0244], ["O", 0.5167, 0.0634, 0.0453], ["O", 0.1195, 0.291, 0.8912], ["Si", 0.6288, 0.8772, 0.8406], ["Si", 0.6132, 0.747, 0.0668], ["Si", 0.5325, 0.0999, 0.1817], ["Si", 0.2712, 0.9924, 0.8251], ["O", 0.9259, 0.2377, 0.6494], ["N", 0.1207, 0.3711, 0.1072], ["O", 0.5809, 0.5254, 0.2257], ["Si", 0.2865, 0.7094, 0.2468], ["Si", 0.6048, 0.3059, 0.0535], ["N", 0.363, 0.0132, 0.7152], ["Si", 0.1679, 0.24, 0.1527], ["O", 0.4278, 0.0942, 0.2695], ["O", 0.7414, 0.3149, 0.0436], ["Si", 0.317, 0.1537, 0.3219], ["O", 0.6547, 0.5745, 0.8806], ["N", 0.9709, 0.1314, 0.9709], ["O", 0.5221, 0.195, 0.703], ["Si", 0.1045, 0.1586, 0.9347], ["Si", 0.3437, 0.5714, 0.3807], ["O", 0.7342, 0.0812, 0.9749], ["Si", 0.7786, 0.8507, 0.4923], ["O", 0.3429, 0.9714, 0.9441], ["N", 0.5162, 0.6323, 0.0614], ["Si", 0.8648, 0.9189, 0.7442], ["O", 0.656, 0.1571, 0.3841], ["O", 0.0616, 0.3868, 0.6414], ["O", 0.7319, 0.2429, 0.7678], ["O", 0.0613, 0.2273, 0.2435], ["Si", 0.2347, 0.5387, 0.8449], ["O", 0.4087, 0.6678, 0.3019], ["O", 0.5835, 0.7823, 0.7514], ["O", 0.7675, 0.8658, 0.8292], ["Si", 0.4993, 0.0595, 0.6951], ["N", 0.5704, 0.2355, 0.9257], ["Si", 0.4313, 0.885, 0.0026], ["B", 0.0958, 0.8312, 0.7885], ["O", 0.9923, 0.878, 0.771], ["O", 0.6058, 0.9966, 0.2277], ["O", 0.3369, 0.2255, 0.4379], ["Si", 0.3779, 0.5291, 0.6235], ["O", 0.352, 0.6085, 0.5133], ["N", 0.7274, 0.575, 0.6722], ["N", 0.1079, 0.5211, 0.906], ["O", 0.0964, 0.737, 0.8594], ["Si", 0.1052, 0.5177, 0.6355]]}, "run_times": ["r²SCAN and HSE06 on the channel's crystal in our DFT code (8 atoms): 8 s on 16 vCPUs (Intel Xeon).", "melt, quench and vibrations of the glass with PET-MAD, 6 runs (121 atoms): 959 to 3,407 s each on 4 vCPUs (AMD EPYC, Intel Xeon).", "r²SCAN relaxation of the glass in our DFT code, 6 runs (121 atoms): 164 to 285 s each on 16 vCPUs (AMD EPYC, Intel Xeon).", "levels of the glass in our DFT code, once with HSE06 and twice with dielectric-dependent PBE0, 6 runs (121 atoms): 162 to 346 s each on 16 vCPUs (AMD EPYC, Intel Xeon).", "melt and quench of the insulator on the channel with PET-MAD, 10 runs (289 atoms): 600 to 1,843 s each on 16 vCPUs (Intel Xeon).", "r²SCAN relaxation of the stack in our DFT code, 10 runs (385 atoms): 162 to 666 s each on 16 vCPUs (AMD EPYC, Intel Xeon)."]}